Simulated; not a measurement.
{"formula": "CsNa2PuF6", "space_group": "R3", "property": "band gap", "method": {"name": "HSE06, without phonons or spin–orbit coupling", "program": "dft", "known_error": "We have no test on such magnets, and in our tests on four magnetic dioxides of actinides HSE06 missed the measured gap by 0.3 eV on average."}, "notes": ["The least direct gap is taken within one spin.", "Spin–orbit coupling, which is left out, splits a partly filled f shell, and may change this gap markedly.", "Coordinates of k are in the reciprocal axes of the conventional cell.", "The remaining notes are on the crystal's structure and ground state.", "A partly filled 5f shell has several states in r²SCAN, and a calculation can end in one that is up to 0.1 eV per atom above the lowest, with another gap and another ranking of the magnetic orders.", "r²SCAN puts the filled 5f levels of plutonium too high and the empty ones too low, so the real gap may be much wider than r²SCAN's, as it was by 1.5 to 2 eV in our tests of three dioxides.", "r²SCAN can choose the wrong magnetic order, or give one to a crystal that really has none."], "caution": "The crystal's structure or ground state is in some doubt; see the notes after the results.", "values": {"band_gap_eV": 3.78, "gap_type": "indirect, but nearly direct", "valence_top_at": "zone-boundary point k = (0.5, 0, 0.5)", "conduction_bottom_at": "Γ", "least_direct_gap_eV": 3.79, "least_direct_gap_at": "Γ", "band_gap_with_spin_orbit_eV": null}, "structure": {"cell": {"a": 6.132, "c": 15.996}, "sites": [["Cs", "3a", 0, 0, 0], ["Na", "3a", 0, 0, 0.2304], ["Na", "3a", 0, 0, 0.7426], ["Pu", "3a", 0, 0, 0.5323], ["F", "9b", 0.0041, 0.3542, 0.4816], ["F", "9b", 0.1474, 0.7829, 0.3004]], "relaxed_in": "r²SCAN", "starting_structure": "a calculated one from the Alexandria database"}, "ground_state": {"method": "r²SCAN", "program": "dft", "energy_above_hull_meV_per_atom": 66, "band_gap_eV": 1.23, "band_gap_with_spin_orbit_eV": 1.05, "magnetic_order": "ferromagnetic", "kind_of_order_is_decided_in_this_method": false}, "notes_on_the_results": {"notes": ["Both edges belong to the majority spin.", "HSE06 with spin–orbit coupling isn't set up here for magnets. The change that the coupling makes in r²SCAN would leave a gap of 3.60 eV, but what it does to this partly filled shell there needn't hold in HSE06.", "The remaining notes are on the crystal's structure and ground state.", "The ground state's moments on plutonium are the spins alone, without the orbital moments that spin–orbit coupling brings. The real moments on plutonium, and their order, may be quite different, or they may vanish.", "The magnetic order is undecided, since the lowest states are too close to rank with confidence.", "A distortion to a lower symmetry strains the crystal by up to 0.5% and shifts atoms by up to 0.06 Å, which is averaged out in the structure that is given."]}, "run_times": {"this_property": ["HSE06 single point with band energies, 2 runs (10 atoms, 60 k-points, bands at 7 k-points, spin-polarised): 6.1 to 14 min each on 16 vCPUs.", "PBEsol+U single point, 2 runs (10 atoms, 3×3×3 k-mesh, spin-polarised): 27 s to 4.0 min each on 4 vCPUs (Intel Xeon).", "PBEsol+U search for the lowest filling of the orbitals (10 atoms, 3×3×3 k-mesh, spin-polarised, light settings): 4.8 min on 4 vCPUs (Intel Xeon).", "Together these used 6.1 vCPU-hours."]}}